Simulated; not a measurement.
{"material": "amorphous Si₈₃Ca₁₇ oxynitride with 5% N", "family": "silicate glasses and oxynitrides", "design": {"base": "Si", "second": "Ca", "second_percent": 17, "third": null, "third_percent": 0, "fourth": null, "fourth_percent": 0, "nitrogen": 5}, "nominal_atomic_percent": {"Ca": 6.1, "N": 3.2, "O": 60.89, "Si": 29.8}, "method": "One cell of this glass, which learned potentials quenched from the melt and DFT then relaxed. One cell's values scatter about the glass's. Springs kept the hot anions from pairing. So fast a quench leaves more disorder than a real glass has, and the composition may really crystallise or unmix. VASP then calculated the cells in r²SCAN+rVV10 at one k-point, without spin. A cell counts as relaxed if no force is over 0.15 eV/Å. A learned potential proposes how the ions follow a strain or a field, and directions in which it slides are pinned. That can leave one cell's modulus a fifth too high. The moduli are Voigt's averages, an upper bound. Neighbours are counted within 1.32 times the cation's usual distance to its three nearest anions, and their means are over the cations. The mean bond length averages each kind of bond's median. The formation energy is from the elements' crystals and molecules, whose runs had their own cutoff and k-meshes, with no correction. The electrons' responses are plain r²SCAN's. The spectrum is of independent electrons on a finer mesh, with the empty bands raised by HSE06's shift. Tauc's line is fitted where α is 30,000 to 200,000 per cm, and no gap is given where it ends well below the cells' lowest transitions. The index is at 633 nm, from ε∞ in a finite field, with that spectrum's dispersion.", "check_against_measurements": {"summary": "Against measurements on dense films and bulk glasses of oxides and oxynitrides, this method's mean error, and its root-mean-square error in a change, were: density 1% low and 5% (45 cases); Young's modulus 18% low and 21% (29 cases); index 1% high and 3% (34 cases); dielectric constant κ 3% low and 37% (76 cases); Tauc gap 13% low and 23% (31 cases, and 1 with no value). Over amorphous materials of all sorts, they were 1% high and 2% for 50 bond lengths, and 1% high and 13% for 53 coordination numbers. No formation energy or thermal conductivity was compared.", "properties": {"density": {"bar": "met", "least_change_taken_as_resolved": "12%"}, "Young's modulus": {"bar": "missed, with an error in a change of 21% (23% among films), against a bar of 11% and 64% for predicting no change", "least_change_taken_as_resolved": "26%"}, "refractive index": {"bar": "missed, with an error in a change of 4.1% among films, against a bar of 3.5% and 19% for predicting no change", "least_change_taken_as_resolved": "7%"}, "dielectric constant κ": {"bar": "missed, with an error in a change of 37% (45% among films), against a bar of 15% and 90% for predicting no change", "least_change_taken_as_resolved": "45%"}, "Tauc gap": {"bar": "missed, with an error in a change of 23%, against a bar of 9% and 39% for predicting no change", "least_change_taken_as_resolved": "26%"}, "mean bond length": {"bar": "missed, with an error in a change of 2.7% among films, against a bar of 2% and 22% for predicting no change", "least_change_taken_as_resolved": "4%"}, "mean coordination number": {"bar": "missed, with an error in a change of 13% (15% among films), against a bar of 10% and 69% for predicting no change", "least_change_taken_as_resolved": "17%"}}}, "atoms_in_the_cell": {"Ca": 6, "N": 2, "O": 61, "Si": 29}, "density_g_per_cm3": 2.377, "youngs_modulus_gpa": 62.863, "mean_coordination": 4.171, "mean_bond_length_angstrom": 1.778, "formation_energy_ev_per_atom": -2.981, "static_dielectric_constant": 5.336, "refractive_index": 1.526, "tauc_gap_ev": 6.511, "bulk_modulus_gpa": 49.489, "shear_modulus_gpa": 24.398, "electronic_dielectric_constant": 2.299, "hse06_gap_between_levels_at_gamma_ev": 5.504, "failures": [], "structure_from_the_learned_potential": {"cubic_cell_side_angstrom": 11.311, "positions_angstrom": {"Ca": [[10.138, 3.607, 11.078], [11.096, 9.273, 3.515], [7.988, 7.159, 2.588], [1.547, 1.858, 2.122], [4.952, 4.226, 6.953], [10.121, 3.273, 7.339]], "N": [[1.909, 3.154, 4.277], [4.352, 5.837, 8.632]], "O": [[2.732, 2.854, 8.487], [6.157, 3.966, 9.117], [5.211, 10.762, 10.177], [10.496, 1.331, 6.461], [8.88, 3.608, 5.092], [8.631, 7.308, 0.23], [8.475, 7.005, 8.958], [8.634, 3.734, 2.361], [2.078, 9.127, 0.415], [3.662, 3.194, 1.805], [4.613, 2.947, 4.182], [6.985, 9.75, 5.697], [2.376, 7.486, 9.752], [1.237, 9.719, 9.293], [3.021, 0.811, 3.934], [11.189, 8.033, 10.83], [9.029, 11.142, 1.894], [0.167, 3.06, 9.273], [6.834, 11.105, 3.479], [8.786, 3.286, 9.114], [4.477, 4.551, 11.056], [4.238, 5.429, 3.281], [2.344, 0.268, 7.856], [6.857, 8.723, 10.213], [6.891, 1.526, 9.807], [8.956, 10.558, 7.428], [2.595, 9.101, 6.991], [2.211, 2.955, 11.064], [4.578, 1.876, 10.985], [0.259, 11.294, 2.69], [2.116, 9.644, 4.441], [6.744, 10.414, 0.931], [7.073, 1.616, 1.693], [7.584, 3.564, 0.036], [4.746, 1.254, 8.382], [3.592, 2.044, 6.259], [10.925, 4.125, 3.439], [3.477, 10.228, 2.25], [0.284, 10.262, 6.914], [8.71, 5.363, 6.901], [0.821, 7.701, 5.551], [10.768, 6.703, 7.627], [6.486, 4.686, 5.661], [0.416, 5.017, 5.786], [10.63, 5.602, 0.442], [6.465, 6.177, 10.512], [2.066, 6.345, 7.345], [4.683, 10.145, 4.631], [6.103, 4.03, 2.202], [9.674, 10.148, 5.208], [4.729, 8.733, 0.472], [10.759, 1.894, 1.147], [8.435, 6.077, 4.327], [3.344, 7.367, 4.897], [6.437, 8.492, 3.35], [3.111, 7.587, 2.268], [10.275, 7.814, 2.072], [9.731, 1.702, 3.553], [1.658, 5.802, 3.588], [1.868, 5.04, 9.573], [8.723, 8.004, 6.561]], "Si": [[7.392, 3.078, 9.775], [3.776, 3.181, 0.176], [10.274, 0.835, 2.261], [3.362, 10.544, 3.827], [5.898, 9.643, 11.121], [10.257, 11.116, 6.532], [1.609, 10.149, 7.797], [7.431, 0.068, 2.018], [7.619, 7.296, 10.282], [3.289, 1.531, 7.76], [2.742, 6.197, 8.846], [6.247, 9.772, 4.235], [7.333, 3.19, 1.592], [5.37, 1.011, 9.854], [0.65, 6.42, 6.583], [10.305, 7.132, 0.602], [3.201, 2.266, 4.693], [1.341, 8.538, 10.402], [0.951, 4.485, 4.282], [8.008, 5.02, 5.406], [1.648, 3.455, 9.563], [3.096, 6.539, 3.496], [4.668, 3.929, 2.905], [9.137, 6.785, 7.519], [5.328, 5.24, 9.823], [3.373, 8.883, 1.334], [8.47, 9.553, 6.232], [2.301, 8.431, 5.549], [9.549, 3.296, 3.651]]}}, "structure_relaxed_by_dft": {"cubic_cell_side_angstrom": 11.288, "positions_angstrom": {"Ca": [[10.124, 3.578, 11.047], [11.073, 9.234, 3.516], [7.979, 7.124, 2.589], [1.518, 1.876, 2.142], [4.945, 4.23, 6.922], [10.108, 3.282, 7.321]], "N": [[1.907, 3.145, 4.273], [4.358, 5.822, 8.608]], "O": [[2.737, 2.872, 8.468], [6.154, 3.945, 9.087], [5.188, 10.718, 10.137], [10.483, 1.364, 6.405], [8.84, 3.606, 5.085], [8.618, 7.271, 0.255], [8.476, 6.972, 8.967], [8.615, 3.739, 2.358], [2.068, 9.13, 0.394], [3.656, 3.174, 1.808], [4.622, 2.945, 4.185], [6.963, 9.719, 5.702], [2.385, 7.496, 9.71], [1.181, 9.694, 9.254], [3.029, 0.814, 3.914], [11.167, 7.99, 10.812], [8.998, 11.098, 1.896], [0.167, 3.067, 9.239], [6.805, 11.081, 3.484], [8.78, 3.266, 9.085], [4.478, 4.523, 11.029], [4.22, 5.423, 3.264], [2.331, 0.283, 7.871], [6.858, 8.697, 10.2], [6.885, 1.504, 9.802], [8.947, 10.579, 7.405], [2.591, 9.097, 6.976], [2.198, 2.952, 11.042], [4.561, 1.848, 10.969], [0.255, 11.264, 2.711], [2.105, 9.629, 4.42], [6.701, 10.397, 0.931], [7.055, 1.615, 1.694], [7.572, 3.553, 0.028], [4.744, 1.263, 8.366], [3.59, 2.031, 6.247], [10.9, 4.099, 3.435], [3.481, 10.213, 2.23], [0.291, 10.271, 6.859], [8.684, 5.358, 6.9], [0.81, 7.694, 5.546], [10.76, 6.675, 7.633], [6.46, 4.737, 5.609], [0.404, 5.007, 5.772], [10.613, 5.558, 0.454], [6.459, 6.148, 10.506], [2.078, 6.322, 7.317], [4.664, 10.102, 4.626], [6.089, 4.036, 2.187], [9.641, 10.14, 5.18], [4.716, 8.689, 0.461], [10.728, 1.882, 1.157], [8.488, 6.094, 4.341], [3.331, 7.353, 4.885], [6.442, 8.462, 3.351], [3.08, 7.579, 2.254], [10.261, 7.78, 2.083], [9.685, 1.687, 3.55], [1.64, 5.793, 3.573], [1.874, 5.049, 9.563], [8.729, 8.011, 6.587]], "Si": [[7.383, 3.057, 9.746], [3.766, 3.16, 0.177], [10.242, 0.814, 2.266], [3.357, 10.523, 3.808], [5.879, 9.61, 11.091], [10.238, 11.124, 6.488], [1.595, 10.142, 7.774], [7.399, 0.062, 2.019], [7.611, 7.267, 10.282], [3.285, 1.537, 7.75], [2.756, 6.196, 8.821], [6.231, 9.74, 4.239], [7.319, 3.188, 1.585], [5.361, 0.992, 9.834], [0.655, 6.406, 6.573], [10.293, 7.092, 0.615], [3.206, 2.261, 4.684], [1.327, 8.52, 10.368], [0.945, 4.476, 4.274], [7.997, 5.036, 5.396], [1.648, 3.468, 9.542], [3.077, 6.533, 3.48], [4.66, 3.924, 2.903], [9.131, 6.775, 7.524], [5.326, 5.222, 9.798], [3.358, 8.868, 1.315], [8.455, 9.55, 6.229], [2.293, 8.424, 5.536], [9.519, 3.285, 3.648]]}}, "run_times": ["melt and quench on the learned potential PET-MAD-S 1.6 (with VASP's single points, to correct its pressure), 6 runs (98 to 103 atoms): 3,470 to 3,994 s each on 4 vCPUs (Intel Xeon).", "r²SCAN+rVV10 relaxation in VASP, 6 runs (98 to 103 atoms): 369 to 1,086 s each on 16 vCPUs (AMD EPYC, Intel Xeon).", "r²SCAN response to a field in VASP, 4 runs (98 to 103 atoms): 937 to 1,931 s each on 16 vCPUs (AMD EPYC, Intel Xeon).", "r²SCAN+rVV10 force constants in VASP, 4 runs (98 to 103 atoms): 403 to 734 s each on 16 vCPUs (AMD EPYC, Intel Xeon).", "r²SCAN+rVV10 elastic constants in VASP, 6 runs (98 to 103 atoms): 908 to 1,340 s each on 16 vCPUs (AMD EPYC, Intel Xeon).", "HSE06 levels in VASP, 4 runs (98 to 103 atoms): 161 to 238 s each on 16 vCPUs (AMD EPYC, Intel Xeon).", "r²SCAN optical spectrum in VASP, 4 runs (98 to 103 atoms): 425 to 899 s each on 16 vCPUs (AMD EPYC, Intel Xeon).", "r²SCAN response to a field in VASP (again, by damped steps, as the Born charges had missed their sum rule), 2 runs (98 to 100 atoms): 1,689 to 3,032 s each on 16 vCPUs (AMD EPYC)."]}